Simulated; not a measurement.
{"material": "ScIr on InAlAs₂(110)", "family": "metallic compounds on III–V and II–VI semiconductors", "design": {"semiconductor": "InAlAs2", "face": "(110)", "contact": "ScIr"}, "name": "ScIr on InAlAs₂(110)", "semiconductor": "InAlAs2", "semiconductor_face": "(110)", "contact": "ScIr", "contact_structure": "relaxed from COD 1537629", "contact_space_group": "Pm-3m", "spin": "none, so any magnetic order is left out", "terminating_element": null, "segregated_element": null, "method": "Periodic cells of alternating semiconductor and contact, each with two interfaces and its own orientation of the contact, which takes the strain. The learned potential PET-MAD chose each cell's endings and arrangement. Our DFT code then relaxed all but the semiconductor's middle in r²SCAN (PAW, 480 eV). A barrier joins r²SCAN's Fermi level to the bulk's HSE06 band edges through the electrostatic potential in that middle, with spin–orbit coupling in the valence edge. It and the interface energy are means of the cell's two interfaces. The interface energy is against the bulk semiconductor and the strained contact, whose strain energy is the learned potential's, at the chemical potentials given, which are in the middle of any range that is left free, and against the pure element for any added atoms. That with no reservoir has each cell at the potentials that favour it least, of those that the two crystals allow with the difference between the two mixed elements held as given. A relaxation has settled once its forces are under 0.12 eV/Å and the next step promises under 0.03 eV, or once they are under 0.35 eV/Å and two steps have gained under 0.03 eV.", "check_against_measurements": {"summary": "This method failed its comparison with measurements on such contacts. Against 47 published barriers of cleanly laid contacts on III–V crystals, nearly all pure metals and two on an antimony-covered face, it was 0.30 eV off (root mean square), and 0.19 eV too low on average. The difference between two contacts on one crystal was 0.22 eV off, which is worse than the 0.17 eV of predicting none, though the difference between two semiconductors under one metal did beat that. These compounds, the ordered alloys and interface energies are unchecked. So these values are this method's, and aren't known to be a real contact's.", "properties": {}}, "notes": ["arsenic's chemical potential is against its layers as r²SCAN relaxed them, which lie much further apart than in grey arsenic", "every interface is clean and at 0 K; the search lets the outer 3 to 4 Å of each crystal mix, which for a reactive metal can take up most or all of the contact, as that may be only 11 Å thick", "the search is short and can miss the lowest arrangement, and the barriers have no image lowering or band bending", "the k-mesh is shifted to leave out the zone's centre, so states at a band's very edge aren't sampled; a negative barrier means that the Fermi level lies in the band, and its size is rough", "VASP supplied the band edges' small steps from the k-mesh to the true extrema, and the spin–orbit shift", "the two mixed elements' chemical potentials differ as the energies of formation of InAs and AlAs do, or as nearly as the contact allows", "InAlAs₂ is an ordered crystal, which stands for the alloy with equal parts"], "caution": "Some of these results are doubtful; see the notes after them.", "electron_barrier_eV": 0.42, "hole_barrier_eV": 0.94, "hse06_band_gap_eV": 1.36, "interface_energy_J_per_m2": 0.5, "interface_energy_with_no_reservoir_J_per_m2": 1.29, "values_are": "means over the cells", "cells_without_a_result": 0, "barrier_standard_error_eV": 0.09, "barrier_standard_error_is": "from these cells' scatter", "chemical_potentials_against_the_elements_eV": {"In": -0.37, "Al": -0.85, "As": -0.37, "Sc": -1.14, "Ir": -1.14}, "cells": [{"contact_face": "(100)", "contact_strains_percent": [5.8, -0.1], "area_angstrom2": 98.1, "formula": "Al22As51In24Ir36Sc44", "electron_barrier_eV": 0.26, "hole_barrier_eV": 1.1, "interface_energy_J_per_m2": 0.5, "rough_electron_barriers_at_the_semiconductors_upper_and_lower_faces_from_the_field_in_its_middle_eV": [-0.06, 0.57], "k_mesh": [4, 4, 1], "largest_force_eV_per_angstrom": 0.063, "relaxation_settled": true, "thickest_mixed_layer_angstrom": 1.4, "contact_atoms": 80, "contact_atoms_over_3.6_angstrom_from_the_semiconductors": 49, "structure_from_the_learned_potential": {"lattice_angstrom": [[8.311, 5.901, 0.0], [-8.311, 5.901, 0.0], [-1.432, 0.813, 39.325]], "species": ["Sc", "Sc", "Sc", "Sc", "Sc", "Sc", "Sc", "Sc", "Sc", "Ir", "Ir", "Ir", "Ir", "Ir", "Ir", "Ir", "Ir", "Ir", "Al", "Al", "Sc", "Sc", "Sc", "Sc", "Sc", "Sc", "Sc", "As", "As", "As", "As", "As", "As", "As", "As", "In", "In", "In", "In", "Al", "Al", "Al", "Al", "As", "As", "As", "As", "As", "As", "As", "As", "In", "In", "In", "In", "Al", "As", "Al", "As", "Al", "As", "Al", "As", "As", "As", "As", "As", "In", "In", "In", "In", "Al", "As", "Al", "As", "Al", "As", "Al", "As", "As", "As", "As", "As", "In", "In", "In", "In", "Al", "As", "Al", "As", "Al", "As", "Al", "As", "As", "As", "As", "As", "In", "In", "In", "In", "As", "Al", "Al", "Al", "Al", "As", "As", "As", "In", "In", "In", "As", "As", "As", "In", "Sc", "As", "As", "As", "As", "Sc", "Sc", "Sc", "Sc", "Sc", "Sc", "Sc", "Sc", "Sc", "Ir", "Ir", "Ir", "Ir", "Ir", "Ir", "Ir", "Ir", "Ir", "Sc", "Sc", "Sc", "Sc", "Sc", "Sc", "Sc", "Sc", "Sc", "Ir", "Ir", "Ir", "Ir", "Ir", "Ir", "Ir", "Ir", "Ir", "Sc", "Sc", "Sc", "Sc", "Sc", "Sc", "Sc", "Sc", "Sc", "Ir", "Ir", "Ir", "Ir", "Ir", "Ir", "Ir", "Ir", "Ir"], "cartesian_positions_angstrom": [[-6.34, 5.852, -15.623], [-1.696, 6.504, -15.592], [-4.486, 8.482, -15.566], [-0.811, 1.922, -15.547], [2.907, 7.164, -15.533], [-3.563, 3.88, -15.514], [0.142, 9.139, -15.494], [5.646, 5.196, -15.471], [1.033, 4.568, -15.47], [-4.031, 6.149, -14.031], [-2.154, 8.762, -14.004], [1.47, 2.246, -13.992], [-0.353, 11.397, -13.949], [5.222, 7.54, -13.96], [0.603, 6.916, -13.92], [2.455, 9.516, -13.888], [3.331, 4.816, -13.872], [-1.266, 4.248, -13.848], [-6.336, 5.809, -12.795], [-1.673, 6.446, -12.729], [-4.581, 8.285, -12.482], [2.929, 7.153, -12.466], [-0.804, 1.775, -12.448], [-3.645, 4.106, -12.22], [0.145, 9.338, -12.179], [5.492, 5.04, -12.187], [0.967, 4.502, -12.167], [-2.285, 8.386, -11.381], [5.205, 7.509, -11.237], [1.494, 1.769, -11.234], [0.705, 6.929, -11.182], [0.018, 10.672, -9.524], [-4.181, 4.677, -9.489], [4.185, 4.749, -9.427], [0.003, 4.518, -9.376], [2.034, 8.913, -9.391], [-2.134, 3.06, -9.111], [2.199, 3.134, -9.011], [-2.022, 9.193, -8.855], [0.019, 5.858, -7.31], [-4.151, 5.846, -7.321], [0.037, 11.774, -7.319], [4.11, 5.923, -7.282], [2.046, 7.283, -7.321], [-2.067, 7.178, -7.246], [6.235, 7.184, -7.23], [-6.197, 7.19, -7.211], [-4.156, 4.554, -5.194], [0.0, 10.455, -5.194], [0.0, 4.554, -5.194], [4.156, 4.554, -5.194], [2.078, 8.852, -5.194], [-2.078, 8.852, -5.194], [-2.078, 2.951, -5.194], [2.078, 2.951, -5.194], [-4.156, 5.901, -3.117], [2.078, 7.249, -3.117], [8.311, 5.901, -3.117], [-2.078, 7.249, -3.117], [0.0, 5.901, -3.117], [6.233, 7.249, -3.117], [4.156, 5.901, -3.117], [-6.233, 7.249, -3.117], [-4.156, 4.554, -1.039], [0.0, 10.455, -1.039], [0.0, 4.554, -1.039], [4.156, 4.554, -1.039], [2.078, 8.852, -1.039], [-2.078, 8.852, -1.039], [-2.078, 2.951, -1.039], [2.078, 2.951, -1.039], [-4.156, 5.901, 1.039], [2.078, 7.249, 1.039], [8.311, 5.901, 1.039], [-2.078, 7.249, 1.039], [0.0, 5.901, 1.039], [6.233, 7.249, 1.039], [4.156, 5.901, 1.039], [-6.233, 7.249, 1.039], [-4.156, 4.554, 3.117], [0.0, 10.455, 3.117], [0.0, 4.554, 3.117], [4.156, 4.554, 3.117], [2.078, 8.852, 3.117], [-2.078, 8.852, 3.117], [-2.078, 2.951, 3.117], [2.078, 2.951, 3.117], [-4.156, 5.901, 5.194], [2.078, 7.249, 5.194], [8.311, 5.901, 5.194], [-2.078, 7.249, 5.194], [0.0, 5.901, 5.194], [6.233, 7.249, 5.194], [4.156, 5.901, 5.194], [-6.233, 7.249, 5.194], [-4.136, 4.523, 7.224], [0.013, 4.593, 7.3], [-0.047, 10.429, 7.31], [4.175, 4.589, 7.332], [2.097, 3.024, 7.181], [2.053, 8.879, 7.228], [-2.047, 2.97, 7.248], [-2.116, 8.788, 7.31], [-6.221, 7.216, 9.162], [-4.283, 5.719, 9.35], [-0.058, 11.854, 9.341], [4.165, 5.962, 9.405], [-0.007, 5.872, 9.411], [6.204, 7.324, 9.363], [-2.163, 7.141, 9.446], [2.048, 7.378, 9.49], [2.66, 9.802, 10.957], [2.336, 2.937, 11.122], [-1.804, 9.058, 11.196], [0.172, 4.408, 11.468], [0.14, 10.849, 11.603], [4.286, 4.705, 11.658], [-1.401, 2.091, 11.813], [1.974, 6.291, 11.926], [3.599, 8.194, 13.025], [-5.556, 7.047, 13.116], [-0.581, 7.649, 13.196], [-2.687, 4.949, 13.287], [0.363, 0.822, 14.238], [-0.293, 5.22, 14.275], [-3.119, 7.356, 14.301], [-1.19, 10.003, 14.338], [4.316, 5.925, 14.357], [-5.092, 4.714, 14.373], [2.424, 3.458, 14.382], [-2.259, 2.676, 14.514], [1.505, 8.028, 14.665], [4.731, 3.706, 15.876], [-5.514, 7.061, 15.872], [1.988, 5.68, 15.891], [0.125, 3.042, 15.894], [6.536, 6.288, 15.916], [0.95, 10.36, 15.937], [-0.88, 7.661, 15.954], [-2.696, 5.028, 15.978], [3.815, 8.289, 16.018], [-0.366, 5.352, 17.491], [-3.175, 7.32, 17.492], [0.529, 0.786, 17.506], [-5.01, 4.715, 17.518], [2.4, 3.406, 17.526], [4.252, 5.991, 17.546], [-1.312, 9.939, 17.544], [-2.204, 2.734, 17.574], [1.465, 7.983, 17.614], [3.783, 8.306, 19.114], [-2.686, 5.033, 19.065], [-0.849, 7.646, 19.078], [6.545, 6.337, 19.098], [0.092, 3.076, 19.104], [1.933, 5.687, 19.092], [0.999, 10.286, 19.097], [-5.47, 7.005, 19.041], [4.699, 3.714, 19.1], [-2.227, 2.732, 20.67], [-0.383, 5.36, 20.664], [1.468, 7.98, 20.683], [0.538, 0.772, 20.635], [2.39, 3.388, 20.659], [4.232, 6.008, 20.688], [-4.994, 4.702, 20.654], [-3.152, 7.324, 20.631], [-1.303, 9.947, 20.681], [3.773, 8.308, 22.249], [-2.683, 5.027, 22.219], [-0.829, 7.658, 22.236], [6.529, 6.338, 22.222], [0.069, 3.084, 22.249], [1.913, 5.685, 22.237], [1.017, 10.269, 22.226], [-5.447, 6.994, 22.176], [4.707, 3.723, 22.244]]}, "structure_relaxed_in_r2scan": {"lattice_angstrom": [[8.311, 5.901, 0.0], [-8.311, 5.901, 0.0], [-1.416, 0.804, 39.381]], "species": ["Sc", "Sc", "Sc", "Sc", "Sc", "Sc", "Sc", "Sc", "Sc", "Ir", "Ir", "Ir", "Ir", "Ir", "Ir", "Ir", "Ir", "Ir", "Al", "Al", "Sc", "Sc", "Sc", "Sc", "Sc", "Sc", "Sc", "As", "As", "As", "As", "As", "As", "As", "As", "In", "In", "In", "In", "Al", "Al", "Al", "Al", "As", "As", "As", "As", "As", "As", "As", "As", "In", "In", "In", "In", "Al", "As", "Al", "As", "Al", "As", "Al", "As", "As", "As", "As", "As", "In", "In", "In", "In", "Al", "As", "Al", "As", "Al", "As", "Al", "As", "As", "As", "As", "As", "In", "In", "In", "In", "Al", "As", "Al", "As", "Al", "As", "Al", "As", "As", "As", "As", "As", "In", "In", "In", "In", "As", "Al", "Al", "Al", "Al", "As", "As", "As", "In", "In", "In", "As", "As", "As", "In", "Sc", "As", "As", "As", "As", "Sc", "Sc", "Sc", "Sc", "Sc", "Sc", "Sc", "Sc", "Sc", "Ir", "Ir", "Ir", "Ir", "Ir", "Ir", "Ir", "Ir", "Ir", "Sc", "Sc", "Sc", "Sc", "Sc", "Sc", "Sc", "Sc", "Sc", "Ir", "Ir", "Ir", "Ir", "Ir", "Ir", "Ir", "Ir", "Ir", "Sc", "Sc", "Sc", "Sc", "Sc", "Sc", "Sc", "Sc", "Sc", "Ir", "Ir", "Ir", "Ir", "Ir", "Ir", "Ir", "Ir", "Ir"], "cartesian_positions_angstrom": [[-6.356, 5.867, -15.629], [-1.707, 6.51, -15.6], [-4.503, 8.488, -15.584], [-0.816, 1.927, -15.575], [2.894, 7.168, -15.561], [-3.563, 3.891, -15.538], [0.125, 9.155, -15.509], [5.632, 5.204, -15.474], [1.025, 4.57, -15.479], [-4.037, 6.15, -14.06], [-2.175, 8.757, -14.029], [1.462, 2.246, -14.01], [-0.345, 11.411, -13.986], [5.207, 7.564, -13.964], [0.595, 6.948, -13.954], [2.444, 9.524, -13.934], [3.325, 4.831, -13.892], [-1.275, 4.244, -13.896], [-6.337, 5.822, -12.803], [-1.714, 6.436, -12.744], [-4.584, 8.244, -12.486], [2.897, 7.177, -12.49], [-0.805, 1.736, -12.47], [-3.674, 4.149, -12.252], [0.151, 9.411, -12.174], [5.418, 5.046, -12.163], [0.921, 4.509, -12.147], [-2.276, 8.426, -11.419], [5.183, 7.54, -11.268], [1.482, 1.799, -11.25], [0.657, 6.95, -11.233], [0.047, 10.673, -9.487], [-4.166, 4.701, -9.478], [4.2, 4.726, -9.387], [0.028, 4.499, -9.336], [2.061, 8.942, -9.376], [-2.132, 3.082, -9.12], [2.207, 3.116, -9.009], [-1.992, 9.193, -8.865], [0.035, 5.867, -7.312], [-4.134, 5.856, -7.314], [0.048, 11.785, -7.307], [4.132, 5.925, -7.275], [2.066, 7.284, -7.315], [-2.05, 7.185, -7.239], [6.245, 7.195, -7.232], [-6.182, 7.186, -7.195], [-4.156, 4.554, -5.194], [0.0, 10.455, -5.194], [0.0, 4.554, -5.194], [4.156, 4.554, -5.194], [2.078, 8.852, -5.194], [-2.078, 8.852, -5.194], [-2.078, 2.951, -5.194], [2.078, 2.951, -5.194], [-4.156, 5.901, -3.117], [2.078, 7.249, -3.117], [8.311, 5.901, -3.117], [-2.078, 7.249, -3.117], [0.0, 5.901, -3.117], [6.233, 7.249, -3.117], [4.156, 5.901, -3.117], [-6.233, 7.249, -3.117], [-4.156, 4.554, -1.039], [0.0, 10.455, -1.039], [0.0, 4.554, -1.039], [4.156, 4.554, -1.039], [2.078, 8.852, -1.039], [-2.078, 8.852, -1.039], [-2.078, 2.951, -1.039], [2.078, 2.951, -1.039], [-4.156, 5.901, 1.039], [2.078, 7.249, 1.039], [8.311, 5.901, 1.039], [-2.078, 7.249, 1.039], [0.0, 5.901, 1.039], [6.233, 7.249, 1.039], [4.156, 5.901, 1.039], [-6.233, 7.249, 1.039], [-4.156, 4.554, 3.117], [0.0, 10.455, 3.117], [0.0, 4.554, 3.117], [4.156, 4.554, 3.117], [2.078, 8.852, 3.117], [-2.078, 8.852, 3.117], [-2.078, 2.951, 3.117], [2.078, 2.951, 3.117], [-4.156, 5.901, 5.194], [2.078, 7.249, 5.194], [8.311, 5.901, 5.194], [-2.078, 7.249, 5.194], [0.0, 5.901, 5.194], [6.233, 7.249, 5.194], [4.156, 5.901, 5.194], [-6.233, 7.249, 5.194], [-4.145, 4.531, 7.215], [0.002, 4.59, 7.275], [-0.045, 10.44, 7.298], [4.171, 4.593, 7.318], [2.093, 3.024, 7.192], [2.054, 8.883, 7.228], [-2.056, 2.969, 7.256], [-2.118, 8.789, 7.321], [-6.242, 7.235, 9.166], [-4.288, 5.745, 9.344], [-0.073, 11.856, 9.346], [4.134, 5.967, 9.401], [-0.007, 5.883, 9.38], [6.184, 7.322, 9.355], [-2.167, 7.149, 9.441], [2.033, 7.392, 9.449], [2.699, 9.821, 10.975], [2.307, 2.966, 11.14], [-1.812, 9.075, 11.212], [0.121, 4.44, 11.409], [0.156, 10.846, 11.59], [4.259, 4.723, 11.619], [-1.401, 2.094, 11.802], [1.948, 6.308, 11.909], [3.598, 8.214, 13.004], [-5.543, 7.04, 13.081], [-0.564, 7.629, 13.18], [-2.691, 4.934, 13.324], [0.369, 0.813, 14.231], [-0.27, 5.2, 14.282], [-3.112, 7.352, 14.312], [-1.178, 9.996, 14.351], [4.314, 5.919, 14.355], [-5.099, 4.718, 14.4], [2.436, 3.444, 14.412], [-2.238, 2.644, 14.512], [1.519, 8.025, 14.648], [4.743, 3.703, 15.88], [-5.488, 7.039, 15.891], [1.978, 5.66, 15.93], [0.125, 3.027, 15.914], [6.544, 6.287, 15.925], [0.975, 10.345, 15.954], [-0.851, 7.647, 15.96], [-2.704, 5.014, 15.992], [3.82, 8.256, 16.036], [-0.372, 5.338, 17.505], [-3.166, 7.317, 17.502], [0.537, 0.779, 17.51], [-5.006, 4.714, 17.54], [2.408, 3.393, 17.54], [4.257, 5.977, 17.562], [-1.301, 9.944, 17.549], [-2.198, 2.724, 17.582], [1.466, 7.979, 17.625], [3.781, 8.302, 19.126], [-2.684, 5.029, 19.087], [-0.847, 7.646, 19.096], [6.547, 6.33, 19.114], [0.098, 3.064, 19.113], [1.932, 5.678, 19.106], [1.006, 10.28, 19.114], [-5.459, 7.0, 19.084], [4.709, 3.704, 19.113], [-2.217, 2.727, 20.687], [-0.375, 5.353, 20.686], [1.468, 7.976, 20.703], [0.543, 0.766, 20.657], [2.397, 3.387, 20.679], [4.24, 6.0, 20.713], [-4.992, 4.699, 20.681], [-3.15, 7.319, 20.658], [-1.298, 9.949, 20.702], [3.777, 8.298, 22.274], [-2.672, 5.023, 22.242], [-0.831, 7.647, 22.259], [6.531, 6.336, 22.246], [0.074, 3.075, 22.257], [1.918, 5.682, 22.263], [1.02, 10.264, 22.252], [-5.444, 6.989, 22.218], [4.706, 3.716, 22.262]]}}, {"contact_face": "(100)", "contact_strains_percent": [5.9, -0.3], "area_angstrom2": 98.1, "formula": "Al22As47In21Ir36Sc42", "electron_barrier_eV": 0.3, "hole_barrier_eV": 1.06, "interface_energy_J_per_m2": 0.41, "k_mesh": [4, 2, 1], "largest_force_eV_per_angstrom": 0.117, "relaxation_settled": true, "thickest_mixed_layer_angstrom": 1.9, "contact_atoms": 78, "contact_atoms_over_3.6_angstrom_from_the_semiconductors": 42, "structure_from_the_learned_potential": {"lattice_angstrom": [[4.156, 5.901, 0.0], [-12.467, 5.901, 0.0], [-5.45, 0.487, 36.702]], "species": ["Sc", "Sc", "Sc", "Sc", "Sc", "Sc", "Sc", "Sc", "Sc", "Ir", "Ir", "Ir", "Ir", "Ir", "Ir", "Ir", "Ir", "Ir", "Al", "As", "Al", "Sc", "Sc", "Sc", "Sc", "Sc", "Sc", "As", "As", "As", "Sc", "As", "As", "As", "As", "In", "In", "In", "In", "Al", "Al", "Al", "Al", "As", "As", "As", "As", "As", "As", "As", "As", "In", "In", "In", "In", "Al", "As", "Al", "As", "Al", "As", "Al", "As", "As", "As", "As", "As", "In", "In", "In", "In", "Al", "As", "Al", "As", "Al", "As", "Al", "As", "As", "As", "As", "As", "In", "In", "In", "In", "Al", "As", "Al", "As", "Al", "As", "Al", "As", "As", "As", "As", "As", "In", "In", "In", "In", "Al", "Al", "Al", "Al", "As", "As", "As", "As", "As", "As", "As", "Sc", "In", "Sc", "Sc", "Sc", "Sc", "Sc", "Sc", "Sc", "Ir", "Ir", "Ir", "Ir", "Ir", "Ir", "Ir", "Ir", "Ir", "Sc", "Sc", "Sc", "Sc", "Sc", "Sc", "Sc", "Sc", "Sc", "Ir", "Ir", "Ir", "Ir", "Ir", "Ir", "Ir", "Ir", "Ir", "Sc", "Sc", "Sc", "Sc", "Sc", "Sc", "Sc", "Sc", "Sc", "Ir", "Ir", "Ir", "Ir", "Ir", "Ir", "Ir", "Ir", "Ir"], "cartesian_positions_angstrom": [[-1.425, 1.918, -15.41], [-10.704, 7.17, -15.338], [-7.054, 9.827, -15.304], [-4.306, 6.029, -15.29], [-7.501, 6.557, -15.267], [-3.741, 9.18, -15.261], [2.211, 4.522, -15.253], [-1.01, 5.232, -15.201], [-4.602, 2.649, -15.151], [-9.376, 5.126, -13.725], [-8.419, 11.771, -13.669], [-5.737, 7.926, -13.672], [-3.053, 4.395, -13.635], [0.992, 6.322, -13.658], [-2.362, 7.381, -13.654], [-6.177, 4.708, -13.602], [-8.856, 8.572, -13.616], [0.494, 2.983, -13.501], [-1.848, 2.445, -12.825], [-10.531, 7.039, -12.485], [-4.362, 6.063, -12.289], [-7.075, 9.974, -12.064], [-0.928, 5.186, -12.018], [-3.792, 9.212, -12.044], [-7.791, 6.454, -12.026], [-4.598, 3.013, -11.952], [2.246, 4.466, -11.958], [-2.331, 7.163, -11.057], [-5.836, 7.728, -11.052], [1.38, 6.926, -11.039], [-0.025, 1.456, -10.846], [-4.253, 4.673, -9.517], [0.005, 4.272, -9.499], [-8.201, 4.94, -9.492], [-8.309, 10.72, -9.491], [-10.1, 8.612, -9.477], [-2.31, 3.016, -9.148], [-2.153, 9.004, -9.091], [-6.103, 9.319, -8.972], [-0.018, 5.719, -7.373], [-4.161, 5.871, -7.314], [-8.258, 5.966, -7.24], [-8.322, 11.825, -7.244], [-2.067, 7.168, -7.261], [-6.184, 7.326, -7.281], [-10.359, 7.247, -7.252], [-2.151, 1.261, -7.244], [-8.311, 4.554, -5.194], [-4.156, 4.554, -5.194], [-8.311, 10.455, -5.194], [0.0, 4.554, -5.194], [-6.233, 8.852, -5.194], [-6.233, 2.951, -5.194], [2.078, 2.951, -5.194], [-2.078, 2.951, -5.194], [-8.311, 5.901, -3.117], [-6.233, 7.249, -3.117], [-4.156, 5.901, -3.117], [-2.078, 7.249, -3.117], [4.156, 5.901, -3.117], [-10.389, 7.249, -3.117], [0.0, 5.901, -3.117], [-2.078, 1.348, -3.117], [-8.311, 4.554, -1.039], [-4.156, 4.554, -1.039], [-8.311, 10.455, -1.039], [0.0, 4.554, -1.039], [-6.233, 8.852, -1.039], [-6.233, 2.951, -1.039], [2.078, 2.951, -1.039], [-2.078, 2.951, -1.039], [-8.311, 5.901, 1.039], [-6.233, 7.249, 1.039], [-4.156, 5.901, 1.039], [-2.078, 7.249, 1.039], [4.156, 5.901, 1.039], [-10.389, 7.249, 1.039], [0.0, 5.901, 1.039], [-2.078, 1.348, 1.039], [-8.311, 4.554, 3.117], [-4.156, 4.554, 3.117], [-8.311, 10.455, 3.117], [0.0, 4.554, 3.117], [-6.233, 8.852, 3.117], [-6.233, 2.951, 3.117], [2.078, 2.951, 3.117], [-2.078, 2.951, 3.117], [-8.311, 5.901, 5.194], [-6.233, 7.249, 5.194], [-4.156, 5.901, 5.194], [-2.078, 7.249, 5.194], [4.156, 5.901, 5.194], [-10.389, 7.249, 5.194], [0.0, 5.901, 5.194], [-2.078, 1.348, 5.194], [-4.252, 4.386, 7.169], [-8.223, 10.515, 7.234], [-0.032, 4.494, 7.229], [-8.282, 4.539, 7.25], [-10.328, 8.959, 7.212], [-6.192, 8.854, 7.295], [-2.118, 2.88, 7.35], [-2.163, 8.657, 7.429], [-12.311, 6.239, 9.06], [-8.311, 6.113, 9.127], [-4.328, 5.736, 9.163], [0.008, 5.638, 9.379], [-6.202, 7.339, 9.494], [-10.269, 7.683, 9.522], [-2.094, 1.335, 9.533], [-2.183, 6.928, 9.565], [-4.756, 3.836, 10.791], [-8.309, 4.325, 10.847], [-7.636, 10.694, 10.918], [-6.326, 5.801, 11.882], [0.011, 4.412, 11.912], [-6.1, 8.832, 11.914], [-2.658, 8.346, 11.902], [0.595, 7.647, 11.93], [-9.573, 9.426, 11.954], [-2.884, 5.223, 11.962], [-9.769, 6.319, 11.962], [-0.551, 1.142, 11.99], [-4.96, 3.85, 13.49], [-4.526, 7.058, 13.494], [-8.307, 4.447, 13.511], [-7.94, 7.661, 13.513], [-7.495, 10.945, 13.555], [-1.836, 3.117, 13.553], [1.874, 5.719, 13.569], [1.272, 2.362, 13.614], [-1.284, 6.499, 13.592], [-6.01, 8.998, 15.098], [-6.44, 5.757, 15.09], [0.006, 4.431, 15.115], [-2.742, 8.404, 15.093], [-9.715, 6.355, 15.138], [-9.262, 9.62, 15.144], [-3.189, 5.122, 15.128], [0.494, 7.731, 15.142], [-0.486, 1.112, 15.184], [-7.386, 10.942, 16.688], [-7.836, 7.691, 16.721], [-8.305, 4.429, 16.656], [1.848, 5.706, 16.724], [1.375, 2.442, 16.744], [-1.371, 6.408, 16.709], [-1.841, 3.129, 16.711], [-4.612, 7.065, 16.7], [-5.067, 3.803, 16.662], [-9.216, 9.649, 18.297], [-9.684, 6.394, 18.287], [-5.982, 9.016, 18.311], [0.003, 4.416, 18.266], [-0.458, 1.123, 18.299], [-3.234, 5.087, 18.271], [0.468, 7.694, 18.259], [-6.465, 5.746, 18.289], [-2.777, 8.371, 18.236], [-7.37, 10.985, 19.857], [-7.795, 7.721, 19.917], [-8.309, 4.467, 19.86], [1.851, 5.71, 19.851], [1.36, 2.479, 19.883], [-1.393, 6.373, 19.826], [-1.854, 3.096, 19.838], [-4.612, 7.018, 19.888], [-5.071, 3.751, 19.82]]}, "structure_relaxed_in_r2scan": {"lattice_angstrom": [[4.156, 5.901, 0.0], [-12.467, 5.901, 0.0], [-5.472, 0.509, 36.741]], "species": ["Sc", "Sc", "Sc", "Sc", "Sc", "Sc", "Sc", "Sc", "Sc", "Ir", "Ir", "Ir", "Ir", "Ir", "Ir", "Ir", "Ir", "Ir", "Al", "As", "Al", "Sc", "Sc", "Sc", "Sc", "Sc", "Sc", "As", "As", "As", "Sc", "As", "As", "As", "As", "In", "In", "In", "In", "Al", "Al", "Al", "Al", "As", "As", "As", "As", "As", "As", "As", "As", "In", "In", "In", "In", "Al", "As", "Al", "As", "Al", "As", "Al", "As", "As", "As", "As", "As", "In", "In", "In", "In", "Al", "As", "Al", "As", "Al", "As", "Al", "As", "As", "As", "As", "As", "In", "In", "In", "In", "Al", "As", "Al", "As", "Al", "As", "Al", "As", "As", "As", "As", "As", "In", "In", "In", "In", "Al", "Al", "Al", "Al", "As", "As", "As", "As", "As", "As", "As", "Sc", "In", "Sc", "Sc", "Sc", "Sc", "Sc", "Sc", "Sc", "Ir", "Ir", "Ir", "Ir", "Ir", "Ir", "Ir", "Ir", "Ir", "Sc", "Sc", "Sc", "Sc", "Sc", "Sc", "Sc", "Sc", "Sc", "Ir", "Ir", "Ir", "Ir", "Ir", "Ir", "Ir", "Ir", "Ir", "Sc", "Sc", "Sc", "Sc", "Sc", "Sc", "Sc", "Sc", "Sc", "Ir", "Ir", "Ir", "Ir", "Ir", "Ir", "Ir", "Ir", "Ir"], "cartesian_positions_angstrom": [[-1.372, 1.857, -15.41], [-10.687, 7.134, -15.352], [-7.033, 9.806, -15.333], [-4.292, 6.049, -15.293], [-7.472, 6.544, -15.293], [-3.719, 9.18, -15.272], [2.205, 4.475, -15.255], [-0.999, 5.224, -15.183], [-4.548, 2.67, -15.097], [-9.349, 5.142, -13.776], [-8.38, 11.675, -13.702], [-5.752, 7.962, -13.695], [-3.077, 4.51, -13.599], [1.067, 6.33, -13.71], [-2.348, 7.409, -13.675], [-6.176, 4.716, -13.607], [-8.852, 8.516, -13.67], [0.506, 2.864, -13.494], [-1.894, 2.556, -12.904], [-10.483, 6.98, -12.485], [-4.409, 6.112, -12.305], [-7.078, 9.99, -12.077], [-0.924, 5.247, -12.033], [-3.79, 9.232, -12.073], [-7.764, 6.444, -12.041], [-4.598, 3.082, -11.913], [2.246, 4.4, -11.971], [-2.344, 7.203, -11.078], [-5.834, 7.764, -11.067], [1.394, 6.963, -11.135], [-0.062, 1.374, -11.0], [-4.25, 4.672, -9.488], [-0.016, 4.322, -9.491], [-8.212, 4.934, -9.472], [-8.351, 10.702, -9.506], [-10.177, 8.566, -9.492], [-2.289, 3.002, -9.151], [-2.166, 9.016, -9.086], [-6.135, 9.328, -8.979], [-0.044, 5.728, -7.396], [-4.173, 5.872, -7.316], [-8.268, 5.978, -7.244], [-8.326, 11.825, -7.277], [-2.084, 7.183, -7.247], [-6.193, 7.329, -7.278], [-10.368, 7.245, -7.222], [-2.156, 1.254, -7.226], [-8.311, 4.554, -5.194], [-4.156, 4.554, -5.194], [-8.311, 10.455, -5.194], [0.0, 4.554, -5.194], [-6.233, 8.852, -5.194], [-6.233, 2.951, -5.194], [2.078, 2.951, -5.194], [-2.078, 2.951, -5.194], [-8.311, 5.901, -3.117], [-6.233, 7.249, -3.117], [-4.156, 5.901, -3.117], [-2.078, 7.249, -3.117], [4.156, 5.901, -3.117], [-10.389, 7.249, -3.117], [0.0, 5.901, -3.117], [-2.078, 1.348, -3.117], [-8.311, 4.554, -1.039], [-4.156, 4.554, -1.039], [-8.311, 10.455, -1.039], [0.0, 4.554, -1.039], [-6.233, 8.852, -1.039], [-6.233, 2.951, -1.039], [2.078, 2.951, -1.039], [-2.078, 2.951, -1.039], [-8.311, 5.901, 1.039], [-6.233, 7.249, 1.039], [-4.156, 5.901, 1.039], [-2.078, 7.249, 1.039], [4.156, 5.901, 1.039], [-10.389, 7.249, 1.039], [0.0, 5.901, 1.039], [-2.078, 1.348, 1.039], [-8.311, 4.554, 3.117], [-4.156, 4.554, 3.117], [-8.311, 10.455, 3.117], [0.0, 4.554, 3.117], [-6.233, 8.852, 3.117], [-6.233, 2.951, 3.117], [2.078, 2.951, 3.117], [-2.078, 2.951, 3.117], [-8.311, 5.901, 5.194], [-6.233, 7.249, 5.194], [-4.156, 5.901, 5.194], [-2.078, 7.249, 5.194], [4.156, 5.901, 5.194], [-10.389, 7.249, 5.194], [0.0, 5.901, 5.194], [-2.078, 1.348, 5.194], [-4.251, 4.389, 7.158], [-8.221, 10.51, 7.222], [-0.031, 4.486, 7.212], [-8.274, 4.54, 7.243], [-10.323, 8.955, 7.218], [-6.188, 8.852, 7.303], [-2.118, 2.877, 7.369], [-2.158, 8.654, 7.442], [-12.318, 6.218, 9.068], [-8.322, 6.11, 9.137], [-4.335, 5.725, 9.176], [0.006, 5.618, 9.38], [-6.207, 7.328, 9.474], [-10.281, 7.667, 9.498], [-2.105, 1.316, 9.51], [-2.183, 6.914, 9.529], [-4.748, 3.83, 10.791], [-8.309, 4.337, 10.862], [-7.639, 10.731, 10.951], [-6.316, 5.796, 11.897], [0.022, 4.434, 11.93], [-6.115, 8.83, 11.896], [-2.671, 8.326, 11.883], [0.593, 7.624, 11.924], [-9.59, 9.445, 11.957], [-2.869, 5.194, 11.989], [-9.756, 6.342, 11.984], [-0.544, 1.215, 11.974], [-4.95, 3.847, 13.491], [-4.54, 7.067, 13.501], [-8.308, 4.449, 13.522], [-7.916, 7.656, 13.52], [-7.495, 10.948, 13.566], [-1.833, 3.099, 13.557], [1.883, 5.761, 13.567], [1.302, 2.356, 13.625], [-1.308, 6.518, 13.596], [-6.011, 9.004, 15.108], [-6.442, 5.756, 15.104], [0.009, 4.438, 15.098], [-2.751, 8.412, 15.094], [-9.704, 6.354, 15.151], [-9.255, 9.627, 15.15], [-3.196, 5.124, 15.141], [0.487, 7.736, 15.147], [-0.47, 1.113, 15.188], [-7.376, 10.949, 16.712], [-7.83, 7.696, 16.732], [-8.301, 4.427, 16.685], [1.848, 5.71, 16.728], [1.386, 2.449, 16.751], [-1.376, 6.401, 16.714], [-1.836, 3.125, 16.715], [-4.611, 7.066, 16.709], [-5.072, 3.797, 16.678], [-9.204, 9.656, 18.313], [-9.674, 6.4, 18.311], [-5.977, 9.018, 18.352], [0.0, 4.416, 18.27], [-0.454, 1.128, 18.306], [-3.238, 5.084, 18.29], [0.466, 7.69, 18.262], [-6.465, 5.752, 18.32], [-2.782, 8.371, 18.256], [-7.367, 11.002, 19.881], [-7.798, 7.737, 19.935], [-8.303, 4.474, 19.888], [1.852, 5.714, 19.844], [1.365, 2.491, 19.876], [-1.392, 6.365, 19.831], [-1.862, 3.088, 19.838], [-4.609, 7.014, 19.902], [-5.068, 3.742, 19.832]]}}, {"contact_face": "(210)", "contact_strains_percent": [5.8, 0.5], "area_angstrom2": 73.6, "formula": "Al18As40In20Ir23Sc28", "electron_barrier_eV": 0.5, "hole_barrier_eV": 0.86, "interface_energy_J_per_m2": 0.75, "k_mesh": [4, 4, 1], "largest_force_eV_per_angstrom": 0.109, "relaxation_settled": true, "thickest_mixed_layer_angstrom": 1.2, "contact_atoms": 51, "contact_atoms_over_3.6_angstrom_from_the_semiconductors": 28, "structure_from_the_learned_potential": {"lattice_angstrom": [[4.156, 5.901, 0.0], [-8.311, 5.901, 0.0], [-3.735, 0.701, 39.239]], "species": ["Sc", "Sc", "Sc", "Ir", "Ir", "Ir", "Sc", "Sc", "Sc", "As", "Ir", "Ir", "Sc", "Sc", "Sc", "As", "As", "In", "In", "In", "As", "As", "Al", "Al", "As", "Al", "As", "As", "As", "As", "In", "In", "In", "Al", "Al", "Al", "As", "As", "As", "As", "As", "As", "In", "In", "In", "Al", "As", "Al", "As", "Al", "As", "As", "As", "As", "In", "In", "In", "Al", "As", "Al", "As", "Al", "As", "As", "As", "As", "In", "In", "In", "Al", "As", "Al", "As", "Al", "As", "As", "As", "As", "In", "In", "In", "Al", "Al", "As", "As", "Al", "As", "As", "As", "Sc", "In", "In", "As", "Sc", "Sc", "Sc", "Ir", "Ir", "Ir", "Sc", "Sc", "Sc", "Ir", "Ir", "Ir", "Sc", "Sc", "Sc", "Ir", "Ir", "Ir", "Sc", "Sc", "Sc", "Ir", "Ir", "Ir", "Sc", "Sc", "Sc", "Ir", "Ir", "Ir", "Sc", "Sc", "Sc", "Ir", "Ir", "Ir"], "cartesian_positions_angstrom": [[0.845, 3.607, -18.215], [-4.802, 7.489, -18.092], [-2.082, 5.618, -18.068], [-4.908, 10.3, -17.347], [0.583, 6.325, -17.198], [-2.146, 8.315, -17.094], [-0.875, 1.155, -16.508], [-3.766, 3.156, -16.361], [-6.504, 5.244, -16.327], [-1.002, 3.841, -16.279], [-6.66, 8.03, -16.175], [-3.779, 5.954, -15.996], [-4.224, 8.47, -15.304], [1.681, 4.725, -15.237], [-1.339, 6.321, -15.072], [-4.184, 10.695, -13.706], [-3.926, 4.889, -13.761], [-1.834, 9.162, -13.696], [-2.138, 2.717, -13.668], [-6.918, 8.066, -13.597], [-0.093, 4.507, -13.22], [-2.01, 7.384, -11.606], [-4.066, 5.973, -11.498], [-4.2, 11.654, -11.411], [2.089, 7.207, -11.41], [0.003, 5.915, -11.277], [-6.268, 7.112, -11.324], [-4.102, 4.592, -9.424], [-4.182, 10.392, -9.319], [-0.022, 4.56, -9.248], [-2.043, 8.892, -9.416], [-2.067, 2.938, -9.354], [-6.279, 8.842, -9.32], [-4.136, 5.904, -7.289], [-4.165, 11.789, -7.264], [-0.005, 5.927, -7.219], [-2.069, 7.283, -7.318], [2.08, 7.248, -7.272], [-6.238, 7.219, -7.269], [-4.156, 4.554, -5.194], [-4.156, 10.455, -5.194], [0.0, 4.554, -5.194], [-2.078, 8.852, -5.194], [2.078, 2.951, -5.194], [-2.078, 2.951, -5.194], [-4.156, 5.901, -3.117], [-2.078, 7.249, -3.117], [4.156, 5.901, -3.117], [-6.233, 7.249, -3.117], [0.0, 5.901, -3.117], [2.078, 7.249, -3.117], [-4.156, 4.554, -1.039], [-4.156, 10.455, -1.039], [0.0, 4.554, -1.039], [-2.078, 8.852, -1.039], [2.078, 2.951, -1.039], [-2.078, 2.951, -1.039], [-4.156, 5.901, 1.039], [-2.078, 7.249, 1.039], [4.156, 5.901, 1.039], [-6.233, 7.249, 1.039], [0.0, 5.901, 1.039], [2.078, 7.249, 1.039], [-4.156, 4.554, 3.117], [-4.156, 10.455, 3.117], [0.0, 4.554, 3.117], [-2.078, 8.852, 3.117], [-6.233, 8.852, 3.117], [-2.078, 2.951, 3.117], [-4.156, 5.901, 5.194], [-2.078, 7.249, 5.194], [4.156, 5.901, 5.194], [-6.233, 7.249, 5.194], [0.0, 5.901, 5.194], [2.078, 7.249, 5.194], [-4.14, 10.329, 7.168], [-0.066, 4.494, 7.198], [-4.129, 4.682, 7.39], [-2.168, 2.964, 7.241], [-6.282, 8.832, 7.293], [-1.968, 8.838, 7.323], [-4.195, 11.71, 9.147], [-0.106, 5.762, 9.266], [1.991, 7.08, 9.161], [-6.306, 7.191, 9.38], [-4.038, 6.173, 9.461], [-1.907, 7.487, 9.636], [-4.362, 10.393, 11.194], [-0.389, 4.232, 11.234], [-1.681, 9.84, 11.35], [-2.276, 2.351, 11.446], [-7.032, 7.666, 11.885], [-3.949, 5.783, 11.988], [-1.251, 6.542, 12.696], [1.648, 4.88, 12.799], [-4.053, 8.442, 12.92], [-4.107, 11.449, 13.521], [-1.601, 9.094, 13.738], [1.117, 7.316, 13.72], [-3.08, 4.153, 14.15], [-5.781, 6.066, 14.222], [-0.381, 2.31, 14.239], [-5.95, 8.954, 14.793], [-0.456, 5.027, 14.948], [-3.165, 6.864, 14.992], [-3.365, 9.744, 15.672], [2.256, 5.789, 15.665], [-0.566, 7.694, 15.761], [-4.83, 4.593, 16.342], [-7.59, 6.631, 16.287], [-2.067, 2.656, 16.348], [-4.96, 7.381, 17.011], [0.594, 3.464, 17.005], [-2.205, 5.386, 17.054], [-2.36, 8.218, 17.84], [-5.097, 10.134, 17.78], [0.481, 6.187, 17.813], [-6.63, 5.045, 18.446], [-1.069, 1.085, 18.432], [-3.852, 3.06, 18.445], [-4.006, 5.89, 19.117], [-6.743, 7.813, 19.088], [-1.14, 3.85, 19.066], [-4.119, 8.632, 19.939], [1.483, 4.661, 19.928], [-1.321, 6.67, 19.856], [-1.489, 9.422, 20.634], [-4.264, 11.342, 20.644], [1.307, 7.396, 20.568]]}, "structure_relaxed_in_r2scan": {"lattice_angstrom": [[4.156, 5.901, 0.0], [-8.311, 5.901, 0.0], [-3.735, 0.693, 39.307]], "species": ["Sc", "Sc", "Sc", "Ir", "Ir", "Ir", "Sc", "Sc", "Sc", "As", "Ir", "Ir", "Sc", "Sc", "Sc", "As", "As", "In", "In", "In", "As", "As", "Al", "Al", "As", "Al", "As", "As", "As", "As", "In", "In", "In", "Al", "Al", "Al", "As", "As", "As", "As", "As", "As", "In", "In", "In", "Al", "As", "Al", "As", "Al", "As", "As", "As", "As", "In", "In", "In", "Al", "As", "Al", "As", "Al", "As", "As", "As", "As", "In", "In", "In", "Al", "As", "Al", "As", "Al", "As", "As", "As", "As", "In", "In", "In", "Al", "Al", "As", "As", "Al", "As", "As", "As", "Sc", "In", "In", "As", "Sc", "Sc", "Sc", "Ir", "Ir", "Ir", "Sc", "Sc", "Sc", "Ir", "Ir", "Ir", "Sc", "Sc", "Sc", "Ir", "Ir", "Ir", "Sc", "Sc", "Sc", "Ir", "Ir", "Ir", "Sc", "Sc", "Sc", "Ir", "Ir", "Ir", "Sc", "Sc", "Sc", "Ir", "Ir", "Ir"], "cartesian_positions_angstrom": [[0.871, 3.601, -18.234], [-4.804, 7.494, -18.12], [-2.102, 5.631, -18.097], [-4.902, 10.322, -17.324], [0.561, 6.325, -17.233], [-2.166, 8.312, -17.183], [-0.858, 1.194, -16.469], [-3.75, 3.199, -16.379], [-6.536, 5.284, -16.318], [-0.93, 3.933, -16.315], [-6.644, 8.014, -16.199], [-3.773, 5.991, -15.995], [-4.227, 8.466, -15.295], [1.7, 4.712, -15.234], [-1.348, 6.305, -15.068], [-4.22, 10.652, -13.64], [-3.934, 4.831, -13.79], [-1.865, 9.146, -13.662], [-2.097, 2.648, -13.736], [-6.996, 8.052, -13.62], [-0.107, 4.519, -13.218], [-2.007, 7.365, -11.564], [-4.063, 5.953, -11.532], [-4.203, 11.666, -11.387], [2.085, 7.225, -11.399], [0.017, 5.909, -11.268], [-6.264, 7.103, -11.339], [-4.112, 4.599, -9.426], [-4.185, 10.39, -9.296], [-0.014, 4.548, -9.241], [-2.044, 8.892, -9.404], [-2.075, 2.945, -9.36], [-6.273, 8.829, -9.346], [-4.14, 5.906, -7.298], [-4.169, 11.796, -7.264], [0.001, 5.923, -7.225], [-2.067, 7.281, -7.308], [2.077, 7.259, -7.267], [-6.239, 7.229, -7.27], [-4.156, 4.554, -5.194], [-4.156, 10.455, -5.194], [0.0, 4.554, -5.194], [-2.078, 8.852, -5.194], [2.078, 2.951, -5.194], [-2.078, 2.951, -5.194], [-4.156, 5.901, -3.117], [-2.078, 7.249, -3.117], [4.156, 5.901, -3.117], [-6.233, 7.249, -3.117], [0.0, 5.901, -3.117], [2.078, 7.249, -3.117], [-4.156, 4.554, -1.039], [-4.156, 10.455, -1.039], [0.0, 4.554, -1.039], [-2.078, 8.852, -1.039], [2.078, 2.951, -1.039], [-2.078, 2.951, -1.039], [-4.156, 5.901, 1.039], [-2.078, 7.249, 1.039], [4.156, 5.901, 1.039], [-6.233, 7.249, 1.039], [0.0, 5.901, 1.039], [2.078, 7.249, 1.039], [-4.156, 4.554, 3.117], [-4.156, 10.455, 3.117], [0.0, 4.554, 3.117], [-2.078, 8.852, 3.117], [-6.233, 8.852, 3.117], [-2.078, 2.951, 3.117], [-4.156, 5.901, 5.194], [-2.078, 7.249, 5.194], [4.156, 5.901, 5.194], [-6.233, 7.249, 5.194], [0.0, 5.901, 5.194], [2.078, 7.249, 5.194], [-4.146, 10.329, 7.169], [-0.055, 4.496, 7.175], [-4.127, 4.673, 7.349], [-2.156, 2.959, 7.253], [-6.286, 8.829, 7.302], [-1.969, 8.843, 7.316], [-4.208, 11.698, 9.171], [-0.089, 5.784, 9.236], [2.002, 7.098, 9.19], [-6.308, 7.16, 9.349], [-4.033, 6.132, 9.433], [-1.916, 7.486, 9.594], [-4.415, 10.364, 11.218], [-0.33, 4.227, 11.15], [-1.709, 9.829, 11.377], [-2.291, 2.45, 11.466], [-6.982, 7.676, 11.859], [-3.903, 5.696, 11.874], [-1.28, 6.495, 12.75], [1.62, 4.888, 12.802], [-4.035, 8.361, 12.91], [-4.102, 11.391, 13.54], [-1.624, 9.099, 13.754], [1.123, 7.318, 13.738], [-3.115, 4.197, 14.154], [-5.755, 6.076, 14.194], [-0.363, 2.316, 14.234], [-5.931, 8.948, 14.857], [-0.456, 5.018, 14.973], [-3.193, 6.9, 15.042], [-3.347, 9.739, 15.691], [2.259, 5.797, 15.681], [-0.558, 7.71, 15.76], [-4.833, 4.62, 16.382], [-7.589, 6.617, 16.315], [-2.052, 2.68, 16.367], [-4.96, 7.386, 17.052], [0.596, 3.463, 17.032], [-2.201, 5.402, 17.068], [-2.344, 8.21, 17.86], [-5.096, 10.135, 17.814], [0.473, 6.196, 17.835], [-6.629, 5.034, 18.485], [-1.076, 1.089, 18.458], [-3.855, 3.068, 18.471], [-3.994, 5.882, 19.144], [-6.734, 7.823, 19.123], [-1.139, 3.868, 19.095], [-4.1, 8.633, 19.971], [1.472, 4.681, 19.966], [-1.32, 6.688, 19.91], [-1.471, 9.422, 20.727], [-4.277, 11.334, 20.689], [1.289, 7.406, 20.605]]}}, {"contact_face": "(111)", "contact_strains_percent": [5.6, 3.9], "area_angstrom2": 98.1, "formula": "Al21As48In22Ir32Sc40", "electron_barrier_eV": 0.64, "hole_barrier_eV": 0.72, "interface_energy_J_per_m2": 0.34, "rough_electron_barriers_at_the_semiconductors_upper_and_lower_faces_from_the_field_in_its_middle_eV": [0.71, 0.57], "k_mesh": [4, 2, 1], "largest_force_eV_per_angstrom": 0.055, "relaxation_settled": true, "thickest_mixed_layer_angstrom": 1.2, "contact_atoms": 72, "contact_atoms_over_3.6_angstrom_from_the_semiconductors": 40, "structure_from_the_learned_potential": {"lattice_angstrom": [[-8.311, 0.0, 0.0], [-4.156, -11.803, 0.0], [-0.689, 0.122, 36.95]], "species": ["Ir", "Ir", "Ir", "Ir", "Ir", "Sc", "Sc", "Sc", "Sc", "Sc", "Ir", "Ir", "Ir", "Ir", "Sc", "Sc", "Sc", "Sc", "As", "Sc", "As", "As", "As", "Al", "As", "As", "As", "In", "As", "In", "In", "In", "Al", "Al", "Al", "Al", "As", "As", "As", "As", "As", "As", "As", "As", "In", "In", "In", "In", "Al", "As", "Al", "As", "Al", "As", "Al", "As", "As", "As", "As", "As", "In", "In", "In", "In", "Al", "As", "Al", "As", "Al", "As", "Al", "As", "As", "As", "As", "As", "In", "In", "In", "In", "Al", "As", "Al", "As", "Al", "As", "Al", "As", "As", "As", "As", "As", "In", "In", "In", "In", "Al", "Al", "Al", "Al", "As", "As", "As", "As", "As", "As", "As", "As", "Sc", "Sc", "Sc", "Sc", "Sc", "In", "In", "Ir", "Ir", "Ir", "Sc", "Sc", "Sc", "Sc", "Sc", "Ir", "Ir", "Ir", "Ir", "Ir", "Sc", "Sc", "Sc", "Sc", "Sc", "Ir", "Ir", "Ir", "Ir", "Ir", "Sc", "Sc", "Sc", "Sc", "Sc", "Ir", "Ir", "Ir", "Ir", "Ir", "Sc", "Sc", "Sc", "Sc", "Sc", "Ir", "Ir", "Ir", "Ir", "Ir", "Sc", "Sc", "Sc", "Sc", "Sc"], "cartesian_positions_angstrom": [[-4.078, -10.532, -14.971], [-8.227, -8.122, -14.896], [-4.12, -1.04, -14.886], [-8.232, -3.405, -14.873], [-4.112, -5.83, -14.816], [-1.329, -0.97, -14.106], [-9.742, -10.503, -14.065], [-5.434, -3.451, -13.917], [-5.36, -8.326, -13.897], [-9.595, -5.729, -13.887], [-6.836, -1.044, -13.378], [-11.024, -7.98, -13.234], [-2.745, -2.996, -13.189], [-6.835, -6.058, -13.142], [-8.089, -8.303, -12.281], [-4.124, -0.896, -12.176], [-8.19, -2.887, -12.138], [-4.061, -6.11, -11.972], [-6.37, -10.351, -11.953], [-12.174, -11.27, -11.748], [-10.2, -9.679, -11.533], [-6.041, -4.338, -11.358], [-2.014, -4.463, -11.31], [-8.139, -5.677, -11.072], [-8.312, -1.233, -9.515], [-4.237, -7.169, -9.408], [-4.169, -1.211, -9.423], [-6.105, -9.045, -9.512], [-8.191, -7.316, -9.249], [-2.128, -2.818, -9.22], [-10.456, -8.648, -9.142], [-6.213, -2.79, -9.14], [-8.316, -0.03, -7.299], [-4.175, -5.939, -7.288], [-4.147, -0.007, -7.281], [-8.288, -5.883, -7.23], [-6.225, -10.474, -7.31], [-10.39, -10.473, -7.273], [-2.079, -4.573, -7.277], [-6.226, -4.552, -7.24], [-8.311, -7.249, -5.194], [-4.156, -7.249, -5.194], [-4.156, -1.348, -5.194], [-8.311, -1.348, -5.194], [-10.389, -8.852, -5.194], [-6.233, -8.852, -5.194], [-6.233, -2.951, -5.194], [-2.078, -2.951, -5.194], [-8.311, -5.901, -3.117], [-10.389, -10.455, -3.117], [-4.156, -5.901, -3.117], [-6.233, -10.455, -3.117], [-4.156, 0.0, -3.117], [-6.233, -4.554, -3.117], [0.0, 0.0, -3.117], [-2.078, -4.554, -3.117], [-8.311, -7.249, -1.039], [-4.156, -7.249, -1.039], [-4.156, -1.348, -1.039], [-8.311, -1.348, -1.039], [-10.389, -8.852, -1.039], [-6.233, -8.852, -1.039], [-6.233, -2.951, -1.039], [-2.078, -2.951, -1.039], [-8.311, -5.901, 1.039], [-10.389, -10.455, 1.039], [-4.156, -5.901, 1.039], [-6.233, -10.455, 1.039], [-4.156, 0.0, 1.039], [-6.233, -4.554, 1.039], [0.0, 0.0, 1.039], [-2.078, -4.554, 1.039], [-8.311, -7.249, 3.117], [-4.156, -7.249, 3.117], [-4.156, -1.348, 3.117], [-8.311, -1.348, 3.117], [-10.389, -8.852, 3.117], [-6.233, -8.852, 3.117], [-6.233, -2.951, 3.117], [-2.078, -2.951, 3.117], [-8.311, -5.901, 5.194], [-10.389, -10.455, 5.194], [-4.156, -5.901, 5.194], [-6.233, -10.455, 5.194], [-4.156, 0.0, 5.194], [-6.233, -4.554, 5.194], [0.0, 0.0, 5.194], [-2.078, -4.554, 5.194], [-4.148, -1.361, 7.221], [-4.165, -7.315, 7.225], [-8.329, -1.31, 7.255], [-8.314, -7.309, 7.248], [-6.27, -2.911, 7.254], [-2.055, -2.937, 7.278], [-10.397, -8.897, 7.317], [-6.24, -8.93, 7.362], [-4.134, -5.735, 9.075], [-8.295, -5.81, 9.188], [-4.203, 0.034, 9.222], [-8.279, -0.105, 9.402], [-6.23, -4.46, 9.327], [-2.056, -4.441, 9.422], [-10.428, -10.419, 9.469], [-6.211, -10.423, 9.67], [-4.67, -1.341, 11.26], [-8.456, -1.834, 11.252], [-8.366, -7.108, 11.327], [-4.553, -6.512, 11.356], [-6.262, -8.543, 11.871], [-6.363, -3.409, 11.815], [-2.221, -0.323, 11.933], [-10.309, -5.487, 11.906], [-9.852, -10.534, 12.081], [-3.372, -3.109, 12.941], [-3.263, -8.151, 12.988], [-7.528, -5.417, 13.112], [-7.322, -0.588, 13.127], [-7.444, -10.288, 13.414], [-8.807, -3.146, 13.839], [-8.734, -7.923, 13.96], [-4.864, -5.675, 13.936], [-4.79, -0.813, 14.07], [-4.74, -10.486, 14.1], [-10.364, -5.65, 14.736], [-6.093, -3.284, 14.754], [-2.062, -0.99, 14.823], [-6.027, -8.001, 14.849], [-10.253, -10.238, 14.848], [-3.366, -3.323, 15.817], [-7.511, -0.949, 15.743], [-7.515, -10.361, 15.925], [-3.342, -7.978, 15.857], [-7.537, -5.615, 15.736], [-4.772, -0.978, 16.719], [-4.724, -10.392, 16.712], [-8.889, -7.995, 16.668], [-4.746, -5.656, 16.676], [-8.915, -3.299, 16.607], [-10.288, -5.654, 17.54], [-6.151, -3.328, 17.537], [-1.978, -0.963, 17.546], [-10.284, -10.395, 17.554], [-6.134, -7.998, 17.573], [-3.375, -3.32, 18.455], [-7.527, -0.966, 18.414], [-7.519, -10.394, 18.548], [-3.352, -8.021, 18.469], [-7.535, -5.67, 18.447], [-8.902, -8.009, 19.371], [-4.763, -5.671, 19.399], [-8.925, -3.333, 19.359], [-4.754, -0.966, 19.388], [-4.766, -10.384, 19.376], [-10.308, -5.645, 20.27], [-6.146, -3.35, 20.249], [-2.026, -0.955, 20.217], [-10.255, -10.367, 20.236], [-6.157, -8.051, 20.281], [-7.586, -10.351, 21.25], [-3.371, -7.992, 21.149], [-7.52, -5.677, 21.174], [-3.387, -3.333, 21.19], [-7.538, -0.982, 21.039]]}, "structure_relaxed_in_r2scan": {"lattice_angstrom": [[-8.311, 0.0, 0.0], [-4.156, -11.803, 0.0], [-0.684, 0.097, 36.943]], "species": ["Ir", "Ir", "Ir", "Ir", "Ir", "Sc", "Sc", "Sc", "Sc", "Sc", "Ir", "Ir", "Ir", "Ir", "Sc", "Sc", "Sc", "Sc", "As", "Sc", "As", "As", "As", "Al", "As", "As", "As", "In", "As", "In", "In", "In", "Al", "Al", "Al", "Al", "As", "As", "As", "As", "As", "As", "As", "As", "In", "In", "In", "In", "Al", "As", "Al", "As", "Al", "As", "Al", "As", "As", "As", "As", "As", "In", "In", "In", "In", "Al", "As", "Al", "As", "Al", "As", "Al", "As", "As", "As", "As", "As", "In", "In", "In", "In", "Al", "As", "Al", "As", "Al", "As", "Al", "As", "As", "As", "As", "As", "In", "In", "In", "In", "Al", "Al", "Al", "Al", "As", "As", "As", "As", "As", "As", "As", "As", "Sc", "Sc", "Sc", "Sc", "Sc", "In", "In", "Ir", "Ir", "Ir", "Sc", "Sc", "Sc", "Sc", "Sc", "Ir", "Ir", "Ir", "Ir", "Ir", "Sc", "Sc", "Sc", "Sc", "Sc", "Ir", "Ir", "Ir", "Ir", "Ir", "Sc", "Sc", "Sc", "Sc", "Sc", "Ir", "Ir", "Ir", "Ir", "Ir", "Sc", "Sc", "Sc", "Sc", "Sc", "Ir", "Ir", "Ir", "Ir", "Ir", "Sc", "Sc", "Sc", "Sc", "Sc"], "cartesian_positions_angstrom": [[-4.085, -10.528, -14.98], [-8.217, -8.13, -14.887], [-4.137, -1.005, -14.88], [-8.241, -3.386, -14.897], [-4.115, -5.817, -14.827], [-1.342, -0.97, -14.113], [-9.754, -10.482, -14.084], [-5.438, -3.431, -13.92], [-5.357, -8.329, -13.877], [-9.598, -5.743, -13.904], [-6.863, -1.033, -13.386], [-11.082, -7.952, -13.213], [-2.785, -2.973, -13.174], [-6.864, -6.109, -13.141], [-8.072, -8.35, -12.282], [-4.104, -0.86, -12.205], [-8.206, -2.904, -12.168], [-4.073, -6.083, -11.983], [-6.346, -10.363, -11.933], [-12.18, -11.315, -11.712], [-10.209, -9.678, -11.565], [-6.088, -4.365, -11.368], [-2.026, -4.454, -11.319], [-8.179, -5.689, -11.089], [-8.3, -1.248, -9.497], [-4.228, -7.161, -9.413], [-4.161, -1.205, -9.424], [-6.098, -9.026, -9.525], [-8.19, -7.302, -9.254], [-2.125, -2.813, -9.232], [-10.446, -8.648, -9.169], [-6.191, -2.802, -9.162], [-8.309, -0.022, -7.301], [-4.167, -5.938, -7.297], [-4.142, -0.001, -7.287], [-8.282, -5.874, -7.237], [-6.22, -10.461, -7.307], [-10.385, -10.462, -7.278], [-2.076, -4.565, -7.275], [-6.217, -4.547, -7.243], [-8.311, -7.249, -5.194], [-4.156, -7.249, -5.194], [-4.156, -1.348, -5.194], [-8.311, -1.348, -5.194], [-10.389, -8.852, -5.194], [-6.233, -8.852, -5.194], [-6.233, -2.951, -5.194], [-2.078, -2.951, -5.194], [-8.311, -5.901, -3.117], [-10.389, -10.455, -3.117], [-4.156, -5.901, -3.117], [-6.233, -10.455, -3.117], [-4.156, 0.0, -3.117], [-6.233, -4.554, -3.117], [0.0, 0.0, -3.117], [-2.078, -4.554, -3.117], [-8.311, -7.249, -1.039], [-4.156, -7.249, -1.039], [-4.156, -1.348, -1.039], [-8.311, -1.348, -1.039], [-10.389, -8.852, -1.039], [-6.233, -8.852, -1.039], [-6.233, -2.951, -1.039], [-2.078, -2.951, -1.039], [-8.311, -5.901, 1.039], [-10.389, -10.455, 1.039], [-4.156, -5.901, 1.039], [-6.233, -10.455, 1.039], [-4.156, 0.0, 1.039], [-6.233, -4.554, 1.039], [0.0, 0.0, 1.039], [-2.078, -4.554, 1.039], [-8.311, -7.249, 3.117], [-4.156, -7.249, 3.117], [-4.156, -1.348, 3.117], [-8.311, -1.348, 3.117], [-10.389, -8.852, 3.117], [-6.233, -8.852, 3.117], [-6.233, -2.951, 3.117], [-2.078, -2.951, 3.117], [-8.311, -5.901, 5.194], [-10.389, -10.455, 5.194], [-4.156, -5.901, 5.194], [-6.233, -10.455, 5.194], [-4.156, 0.0, 5.194], [-6.233, -4.554, 5.194], [0.0, 0.0, 5.194], [-2.078, -4.554, 5.194], [-4.151, -1.362, 7.224], [-4.173, -7.321, 7.217], [-8.33, -1.31, 7.258], [-8.316, -7.314, 7.242], [-6.27, -2.913, 7.266], [-2.054, -2.929, 7.272], [-10.401, -8.892, 7.314], [-6.246, -8.93, 7.358], [-4.122, -5.743, 9.076], [-8.31, -5.822, 9.197], [-4.22, 0.036, 9.232], [-8.287, -0.096, 9.416], [-6.239, -4.485, 9.325], [-2.063, -4.432, 9.406], [-10.446, -10.404, 9.458], [-6.23, -10.425, 9.64], [-4.695, -1.338, 11.258], [-8.47, -1.827, 11.263], [-8.361, -7.115, 11.342], [-4.542, -6.524, 11.353], [-6.254, -8.557, 11.881], [-6.395, -3.418, 11.808], [-2.236, -0.301, 11.931], [-10.296, -5.49, 11.887], [-9.854, -10.493, 12.086], [-3.387, -3.106, 12.922], [-3.234, -8.087, 13.043], [-7.529, -5.412, 13.12], [-7.341, -0.542, 13.103], [-7.444, -10.284, 13.419], [-8.818, -3.162, 13.858], [-8.708, -7.92, 13.983], [-4.879, -5.674, 13.947], [-4.791, -0.812, 14.063], [-4.74, -10.467, 14.104], [-10.334, -5.647, 14.756], [-6.101, -3.285, 14.754], [-2.057, -0.978, 14.827], [-6.022, -8.009, 14.86], [-10.227, -10.248, 14.845], [-3.358, -3.318, 15.81], [-7.507, -0.937, 15.726], [-7.494, -10.354, 15.935], [-3.339, -7.988, 15.879], [-7.517, -5.607, 15.748], [-4.756, -0.961, 16.699], [-4.707, -10.386, 16.71], [-8.875, -7.988, 16.662], [-4.735, -5.666, 16.669], [-8.903, -3.289, 16.596], [-10.277, -5.654, 17.546], [-6.137, -3.324, 17.54], [-1.962, -0.965, 17.55], [-10.278, -10.394, 17.561], [-6.127, -7.994, 17.589], [-3.366, -3.321, 18.453], [-7.519, -0.964, 18.402], [-7.521, -10.407, 18.558], [-3.336, -8.033, 18.48], [-7.532, -5.674, 18.451], [-8.894, -8.02, 19.37], [-4.755, -5.67, 19.392], [-8.917, -3.342, 19.347], [-4.75, -0.974, 19.385], [-4.768, -10.385, 19.376], [-10.301, -5.653, 20.275], [-6.146, -3.355, 20.254], [-2.034, -0.963, 20.209], [-10.268, -10.377, 20.24], [-6.154, -8.068, 20.286], [-7.593, -10.366, 21.262], [-3.376, -7.994, 21.155], [-7.507, -5.686, 21.172], [-3.395, -3.338, 21.199], [-7.542, -0.994, 21.024]]}}], "notes_on_the_results": {"notes": ["in cells 1, 2 and 4 the two interfaces together are rich in the semiconductor's anions, as the search could choose among a face's endings and add atoms; a real contact with fewer to draw on could have another barrier", "at electron barriers under 0.08 eV the Fermi level is inside r²SCAN's own conduction band, whose electrons may hold the barrier up", "in 1 of its 4 cells the two crystals have mixed, so the interface isn't abrupt: the barrier there is that of the mixed layer found, and not of the contact's own crystal and face, and the interface energy includes the heat of that reaction, as far as this thin cell and short search let it go", "the search could add or remove atoms at the chemical potentials given, as if from a reservoir, and the interface energy includes what that gained; had the two crystals been their only source, with pure elements left over or the alloy's proportions shifted, the same cells would give 1.29 J/m², or less if those elements reacted in turn"]}, "run_times": ["structure search with the learned potential PET-MAD, 5 runs (93 to 177 atoms): 261 to 636 s each on 16 vCPUs (AMD EPYC, Intel Xeon).", "r²SCAN relaxation in our DFT code, 4 runs (129 to 177 atoms): 154 to 270 s each on 16 vCPUs (AMD EPYC, Intel Xeon).", "r²SCAN single point in our DFT code (177 atoms): 1,117 s on 60 vCPUs (AMD EPYC).", "r²SCAN single point in our DFT code, 2 runs (163 to 168 atoms): 125 to 132 s each on 60 vCPUs (Intel Xeon).", "r²SCAN single point in our DFT code (129 atoms): 269 s on 16 vCPUs (AMD EPYC)."]}